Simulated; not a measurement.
{"formula": "CdBeTe2", "space_group": "P-4m2", "property": "electric field gradients and quadrupole couplings", "method": {"name": "r²SCAN+rVV10", "program": "dft", "known_error": "In our tests on 74 crystals, 83 quadrupole couplings of various elements lay typically 10% from the measured ones, and within 25% four times in five, though small ones can be far off."}, "notes": ["The gradients are for atoms at rest. Vzz is the tensor's principal value of largest size. A coupling is the size of eQVzz/h, for the isotope's tabulated quadrupole moment Q (Stone, IAEA, INDC(NDS)-0833, 2021).", "Spin–orbit coupling is left out, which can move the gradients at and beside Te. In our tests it moved some heavy elements' by next to nothing, and Bi's in Bi₂Se₃ by over half.", "The remaining notes are on the crystal's structure and ground state.", "The gap in r²SCAN+rVV10 is typically 20 to 30% too narrow, by our tests.", "With spin–orbit coupling a gap in r²SCAN+rVV10 is usually too narrow, so it needn't be nearer the real one than the gap without."], "values": {"sites": {"Cd": {"Vzz_1e21_V_per_m2": -5.21, "asymmetry": 0.0}, "Be": {"Vzz_1e21_V_per_m2": 0.105, "asymmetry": 0.0, "Vzz_axis": "along c", "isotope": "9Be", "quadrupole_coupling_size_MHz": 0.134, "highest_NQR_line_MHz": 0.067}, "Te": {"Vzz_1e21_V_per_m2": -8.35, "asymmetry": 0.04}}}, "structure": {"cell": {"a": 4.233, "c": 6.265}, "sites": [["Cd", "1a", 0, 0, 0], ["Be", "1c", 0.5, 0.5, 0.5], ["Te", "2g", 0, 0.5, 0.2901]], "relaxed_in": "r²SCAN+rVV10", "starting_structure": "a calculated one from the Open Quantum Materials Database"}, "ground_state": {"method": "r²SCAN+rVV10", "program": "dft", "energy_above_hull_meV_per_atom": 57, "magnetic_order": "none"}, "notes_on_the_results": {"notes": ["The remaining notes are on the crystal's structure and ground state.", "Another structure of this formula, one built by analogy in space group I-42d, lies 39 meV per atom below the crystal."]}, "run_times": {"this_property": ["r²SCAN+rVV10 single point with electric field gradients (4 atoms, 384 k-points): 9 s on 4 vCPUs (AMD EPYC)."]}}